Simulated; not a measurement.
{"series": "Knocking atoms off a monolayer of MoS₂, then modified (added F: 4 in the cell, or 2.9 per nm²), along the normal", "what_changes": "the kicked atoms", "about": "These values are gathered from the members' own records, and the series may have further members that aren't given here. A pair of members is compared in the methods that have both. The methods disagree on it if two put it in opposite orders, each by more than any stated margin, and it's otherwise too close to tell if one is within that margin. Signs are counted likewise. A percentage is null where the mean size is within the margin. Agreement between methods doesn't show that they're right.", "quantities": [{"quantity": "the least kick that takes it off, in eV", "methods_and_checks": ["Molecular dynamics in r²SCAN in VASP, on few k-points, with each threshold found to within 3%. Where surfaces are compared, each has one site, chosen for its few bonds to the host, and beside a foreign atom if any is. It needn't be the easiest site. A group's atoms all get the same velocity, and the threshold for a recoil of just one of them could be quite different. A sample was searched again in other functionals. Three thresholds in r²SCAN were checked against electron-beam damage. A threshold's largest part is the energy to free an atom, which was checked by 24 elements' cohesive energies, without zero-point or spin–orbit terms. In r²SCAN those are a mean of 0.36 eV (6%) off, and the differences between elements 0.51 eV (25%), of which 94% have the right sign. The three thresholds meet the marks that were set beforehand, and those differences miss theirs, of 20%. Neither check has a surface of this sort, so it's unchecked."], "members": [{"member": "F from atom 48, with 2 bonds to Mo", "r²SCAN": 7.37}, {"member": "F from atom 49, with 1 bond to Mo", "r²SCAN": 5.4}, {"member": "MoF₃S from atom 27, with 1 bond to S", "r²SCAN": 2.24}, {"member": "S from atom 39, with 2 bonds to Mo", "note": "S₂MoF₃ leaves. Its own record lists doubts.", "r²SCAN": 5.26}, {"member": "S from atom 43, with 1 bond to Mo", "note": "SMoF₃ leaves. Its own record lists doubts.", "r²SCAN": 1.89}, {"member": "S₂MoF₃ from atom 40, with 2 bonds to Mo", "r²SCAN": 3.98}]}, {"quantity": "the frozen removal energy, in eV", "methods_and_checks": ["In VASP, on few k-points. The energy to take the kicked atoms far away with every atom frozen, theirs and the slab's, as single points on the r²SCAN structure. The slab and the free atoms are each neutral, and each the lowest that a few starting spins led to. The other methods start from r²SCAN's electronic states, and only rVV10 has long-range dispersion. Nothing relaxes, so it's more than a desorption energy. It can't be measured."], "members": [{"member": "F from atom 48, with 2 bonds to Mo", "r²SCAN": 4.91, "r²SCAN+rVV10": 5.02, "PBEsol": 5.28, "RPBE": 4.43, "HSE06": 4.49}, {"member": "F from atom 49, with 1 bond to Mo", "r²SCAN": 4.89, "r²SCAN+rVV10": 4.94, "PBEsol": 5.43, "RPBE": 4.75, "HSE06": 4.41}, {"member": "MoF₃S from atom 27, with 1 bond to S", "r²SCAN": 2.02, "r²SCAN+rVV10": 2.37, "PBEsol": 2.28, "RPBE": 1.44, "HSE06": 1.57}, {"member": "S from atom 39, with 2 bonds to Mo", "note": "Its own record lists doubts.", "r²SCAN": 4.51, "r²SCAN+rVV10": 4.75, "PBEsol": 5.21, "RPBE": 3.98, "HSE06": 4.27}, {"member": "S from atom 43, with 1 bond to Mo", "note": "Its own record lists doubts.", "r²SCAN": 5.15, "r²SCAN+rVV10": 5.28, "PBEsol": 5.92, "RPBE": 5.01, "HSE06": 4.62}, {"member": "S₂MoF₃ from atom 40, with 2 bonds to Mo", "r²SCAN": 3.04, "r²SCAN+rVV10": 3.56, "PBEsol": 3.48, "RPBE": 2.13, "HSE06": 2.77}], "agreement": {"margin": 0.1, "all methods": {"on_each_member's_sign": {"agree": 6, "disagree": 0}, "on_each_pair's_order": {"agree": 13, "disagree": 0, "too_close_to_tell": 2}}, "r²SCAN+rVV10 against r²SCAN": {"on_each_member's_sign": {"agree": 6, "disagree": 0}, "on_each_pair's_order": {"agree": 14, "disagree": 0, "too_close_to_tell": 1}, "mean_difference": 0.233, "mean_absolute_difference_as_percent_of_the_mean_size": 5.7, "mean_absolute_difference_in_changes_between_members_as_percent_of_their_mean_size": 14.7}, "PBEsol against r²SCAN": {"on_each_member's_sign": {"agree": 6, "disagree": 0}, "on_each_pair's_order": {"agree": 13, "disagree": 0, "too_close_to_tell": 2}, "mean_difference": 0.513, "mean_absolute_difference_as_percent_of_the_mean_size": 12.6, "mean_absolute_difference_in_changes_between_members_as_percent_of_their_mean_size": 16.8}, "RPBE against r²SCAN": {"on_each_member's_sign": {"agree": 6, "disagree": 0}, "on_each_pair's_order": {"agree": 14, "disagree": 0, "too_close_to_tell": 1}, "mean_difference": -0.463, "mean_absolute_difference_as_percent_of_the_mean_size": 11.3, "mean_absolute_difference_in_changes_between_members_as_percent_of_their_mean_size": 24.1}, "HSE06 against r²SCAN": {"on_each_member's_sign": {"agree": 6, "disagree": 0}, "on_each_pair's_order": {"agree": 14, "disagree": 0, "too_close_to_tell": 1}, "mean_difference": -0.398, "mean_absolute_difference_as_percent_of_the_mean_size": 9.7, "mean_absolute_difference_in_changes_between_members_as_percent_of_their_mean_size": 9.8}}}]}